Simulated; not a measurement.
{"formula": "Ag2CdSiO4", "space_group": "I-4", "property": "electronic permittivity and Born charges", "method": {"name": "HSE06 perturbation theory, with the ions held, on the structure from r²SCAN", "program": "dft", "known_error": "In our tests of HSE06 on 19 crystals without moments, the electronic permittivity was typically 2% from the measured one, and at worst 35% too low."}, "notes": ["The indices and the reflectance, at normal incidence, hold well below the gap and above the vibrations, and the polarisability is by Clausius and Mossotti's relation. A single permittivity is a mean over directions, and the single index and the reflectance follow from the mean electronic permittivity. The principal indices are listed lowest first, and the birefringence is their spread.", "Tensors have x along a and y in the plane of a and b, and a Born tensor is that of the atom at its site's listed position, with a row for each direction of the field. An element's sites are numbered in the structure's order.", "The structure's stability wasn't tested in HSE06.", "The remaining notes are on the crystal's structure and ground state.", "r²SCAN puts Cu's and Ag's filled d levels too high, so such a compound's gap is typically 0.8 to 1.5 eV too narrow, and can close."], "caution": "Some of these results are doubtful; see the notes after them.", "structure": {"cell": {"a": 5.837, "c": 6.243}, "sites": [["Ag", "2a", 0, 0, 0], ["Ag", "2c", 0, 0.5, 0.25], ["Cd", "2b", 0, 0, 0.5], ["Si", "2d", 0, 0.5, 0.75], ["O", "8g", 0.1512, 0.3277, 0.5978]], "relaxed_in": "r²SCAN", "starting_structure": "a calculated one from the Alexandria database"}, "values": {"electronic_permittivity": 4.01, "refractive_index": 2.0, "principal_refractive_indices": [1.985, 2.01, 2.01], "birefringence": 0.025, "reflectance_below_the_gap": 0.111, "electronic_polarisability_Å3_per_formula_unit": 12.7, "electronic_permittivity_tensor": [[4.04, 0, 0], [0, 4.04, 0], [0, 0, 3.94]], "born_charges_e": [{"site": "Ag1", "mean": 1.29, "tensor": [[1.66, 0.04, 0], [-0.04, 1.66, 0], [0, 0, 0.54]]}, {"site": "Ag2", "mean": 1.38, "tensor": [[1.17, 0, 0], [0, 1.17, 0], [0, 0, 1.81]]}, {"site": "Cd", "mean": 2.43, "tensor": [[2.65, -0.02, 0], [0.02, 2.65, 0], [0, 0, 1.98]]}, {"site": "Si", "mean": 3.05, "tensor": [[2.89, 0.12, 0], [-0.12, 2.89, 0], [0, 0, 3.37]]}, {"site": "O", "mean": -2.04, "tensor": [[-1.97, 0.13, 0.21], [0.2, -2.22, -0.29], [0.28, -0.3, -1.93]]}]}, "ground_state": {"method": "r²SCAN", "program": "dft", "energy_above_hull_meV_per_atom": 73, "magnetic_order": "none"}, "notes_on_the_results": {"notes": ["Where the gap without exact exchange is narrow or closed, as it is here, HSE06's electronic permittivity can be far off."]}, "run_times": {"this_property": ["HSE06 single point (8 atoms, 72 k-points): 11 s on 16 vCPUs (AMD EPYC).", "HSE06 DFPT permittivity and Born charges with their ground state (8 atoms, 72 k-points): 5.8 min on 16 vCPUs (AMD EPYC).", "Together these used 95 vCPU-minutes."]}}